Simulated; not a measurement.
{"formula": "ZrCoGa", "space_group": "P-62m", "property": "phonon spectrum", "method": {"name": "harmonic phonons by finite displacements in r²SCAN", "program": "The DFT code for the forces and phonopy 4.13 for the interpolation, with our own scripts for the force constants and sums", "known_error": "In our tests on crystals that r²SCAN makes magnetic metals, the highest optical frequency at Γ, without any longitudinal shift, was typically 4% from the measured one and at worst 19% (12 crystals), but it gave a stable ferromagnet (hcp Co) a large imaginary mode in two programs."}, "notes": ["The force constants are from frozen waves at 6 distinct wavevectors, on a superlattice that is at least 13 Å across.", "Its magnetic state has less symmetry than its space group, as has any distortion that comes with it, which can split modes, and where it makes two kinds of one named point, the softer is listed.", "The electrons are smeared by 0.15 eV, which weakens any anomaly that comes from the Fermi surface.", "The sums over the modes are given whether or not the crystal survives to each temperature, and leave out anharmonicity, thermal expansion, the electrons' part and the spins' part.", "The forces are those of its calculated ferrimagnetic order at 0 K.", "The k-points can move a metal's low modes far: in our tests a denser mesh raised one by half in one metal, and made a large imaginary one real in another.", "The spectrum is that of this magnetic state, and weak moments that the real metal lacks could hide an instability.", "An instability that the Fermi surface causes between the calculated wavevectors could be missed, as could a weak one to a uniform strain.", "The Debye temperature is that of a Debye spectrum with the same mean frequency, and can lie far from the usual one, which rests on the sound waves.", "The dispersion's lines are in the reciprocal axes of the conventional cell, and run from Γ up to the wave that doubles the primitive cell. A point with * is interpolated, which is least sure for the lowest branches, and can make a real mode imaginary. The moments make some equivalent directions unlike. Each line is only one of those, and its indices don't say which.", "The remaining notes are on the crystal's structure and ground state.", "r²SCAN puts the magnetic metals Cr, Fe and Co too low in energy beside many of their compounds, so one that has been made can seem unstable, most of all where that element is among its competing phases.", "r²SCAN can give a metal moments that are too large, or that the real one lacks, and can choose the wrong order."], "caution": "The crystal's structure or ground state is in some doubt; see the notes after the results.", "values": {"has_imaginary_modes": false, "highest_frequency_cm-1": 257, "optical_frequencies_at_gamma_cm-1": [115, 130, 138, 138, 146, 146, 156, 156, 161, 168, 168, 186, 199, 199, 203, 206, 206, 213, 213, 215, 233, 234, 240, 240], "frequencies_at_zone_boundary_cm-1": {"M": [74, 81, 90, 94, 106, 123, 137, 138, 146, 154, 154, 172, 176, 178, 178, 187, 196, 199, 202, 205, 210, 214, 217, 229, 234, 244, 248], "L": [81, 94, 103, 113, 140, 142, 146, 147, 149, 160, 164, 175, 177, 181, 184, 193, 199, 203, 209, 212, 218, 224, 226, 230, 232, 234, 257], "A": [93, 93, 126, 130, 134, 138, 138, 148, 148, 173, 176, 176, 180, 181, 187, 187, 189, 193, 193, 208, 211, 211, 236, 236, 243, 243, 255]}, "dispersion_cm-1": {"(ζ, 0, 0)": {"ζ = 0": [0, 0, 0, 115, 130, 138, 138, 146, 146, 156, 156, 161, 169, 169, 186, 199, 199, 203, 206, 206, 213, 213, 215, 233, 235, 240, 240], "ζ = 1/4*": [41, 47, 74, 102, 117, 129, 138, 142, 144, 155, 161, 163, 172, 176, 188, 191, 194, 202, 203, 208, 210, 214, 217, 229, 233, 242, 245], "ζ = 1/2": [74, 81, 90, 94, 106, 123, 137, 138, 146, 154, 154, 172, 176, 178, 178, 187, 196, 199, 202, 205, 210, 214, 217, 229, 234, 244, 248]}, "(ζ, ζ, 0)": {"ζ = 0": [0, 0, 0, 115, 130, 138, 138, 146, 146, 156, 156, 161, 169, 169, 186, 199, 199, 203, 206, 206, 213, 213, 215, 233, 235, 240, 240], "ζ = 1/3*": [82, 82, 97, 104, 105, 105, 135, 138, 150, 160, 162, 166, 170, 175, 175, 193, 196, 199, 200, 201, 210, 214, 219, 222, 240, 246, 246], "ζ = 1/2": [74, 81, 90, 94, 106, 123, 137, 138, 146, 154, 154, 172, 176, 178, 178, 187, 196, 199, 202, 205, 210, 214, 217, 229, 234, 244, 248]}, "(0, 0, ζ)": {"ζ = 0": [0, 0, 0, 115, 130, 138, 138, 146, 146, 156, 156, 161, 169, 169, 186, 199, 199, 203, 206, 206, 213, 213, 215, 233, 235, 240, 240], "ζ = 1/4": [86, 86, 91, 115, 115, 129, 131, 143, 143, 166, 168, 173, 173, 188, 188, 199, 199, 199, 211, 211, 212, 213, 219, 219, 240, 240, 242], "ζ = 1/2": [93, 93, 126, 130, 134, 138, 138, 148, 148, 173, 176, 176, 180, 181, 187, 187, 189, 193, 193, 208, 211, 211, 236, 236, 243, 243, 255]}}, "density_of_states": {"bin_width_cm-1": 20, "percent_of_modes": [0, 0, 1, 2, 6, 7, 8, 12, 13, 14, 17, 13, 6]}, "mean_frequency_cm-1": 174, "mean_frequency_by_element_cm-1": {"Zr": 162, "Co": 187, "Ga": 171}, "debye_temperature_of_the_mean_frequency_K": 333, "widest_gap_cm-1": 0, "zero_point_energy_meV_per_atom": 32.3, "vibrational_free_energy_meV_per_atom": {"50 K": 32, "100 K": 29, "200 K": 13, "298 K": -15, "600 K": -142, "1000 K": -370}, "vibrational_entropy_J_per_K_mol_atoms": {"50 K": 2.0, "100 K": 9.1, "200 K": 22.3, "298 K": 31.3, "600 K": 48.2, "1000 K": 60.8}, "isochoric_heat_capacity_J_per_K_mol_atoms": {"50 K": 5.5, "100 K": 15.2, "200 K": 21.8, "298 K": 23.4, "600 K": 24.6, "1000 K": 24.8}, "isochoric_specific_heat_at_298_K_J_per_g_K": 0.32, "mean_on_site_force_constant_N_per_m": {"Zr": 154, "Co": 128, "Ga": 131}, "rms_displacement_along_one_axis_at_298_K_Å": {"Zr": 0.069, "Co": 0.072, "Ga": 0.075}, "rms_displacement_along_one_axis_at_0_K_Å": {"Zr": 0.036, "Co": 0.041, "Ga": 0.04}, "rms_displacement_by_axis_at_298_K_Å": {"Zr": {"c": 0.064, "perpendicular to c": 0.072}, "Co": {"c": 0.078, "perpendicular to c": 0.069}, "Ga": {"c": 0.082, "perpendicular to c": 0.072}}}, "structure": {"cell": {"a": 7.006, "c": 3.277}, "sites": [["Zr", "3f", 0.3998, 0, 0], ["Co", "1a", 0, 0, 0], ["Co", "2d", "1/3", "2/3", 0.5], ["Ga", "3g", 0.7348, 0, 0.5]], "relaxed_in": "r²SCAN", "starting_structure": "a calculated one from the Materials Project"}, "ground_state": {"method": "r²SCAN", "program": "dft", "energy_above_hull_meV_per_atom": 5, "magnetic_order": "ferrimagnetic", "kind_of_order_is_decided_in_this_method": false}, "notes_on_the_results": {"notes": ["The zone's boundary is listed only where a wave doubles the cell. The softest mode there has 48% of its kinetic energy on Zr, 35% on Ga and 17% on Co, and moves the atoms mostly perpendicular to c.", "The spectrum has no gap wider than 6 cm⁻¹.", "The remaining notes are on the crystal's structure and ground state.", "The magnetic order is undecided, since most of the net moment is that of Co spins, alone or in chains or layers, on which the other spins' couplings largely cancel, and no order was obtained that differs only in that these alternate."]}, "run_times": {"this_property": ["r²SCAN single point, 15 runs (9 atoms, 768 k-points, spin-polarised): 46 s to 8.0 min each on 4 vCPUs, summing to 48 min.", "r²SCAN single point, 32 runs (spin-polarised): from 1.7 min (18 atoms, 384 k-points) to 12 min (36 atoms, 192 k-points) on 16 vCPUs, summing to 2.2 h.", "r²SCAN single point, 24 runs (spin-polarised): from 8 s (18 atoms, 384 k-points) to 15 s (36 atoms, 192 k-points) on one H100 GPU, summing to 4.4 min.", "phonopy, phonon spectrum and thermal properties from given force constants (9 atoms): 2 s on 4 vCPUs (AMD EPYC).", "phonopy, phonon density of states from given force constants (9 atoms): 2 s on 4 vCPUs (AMD EPYC).", "phonopy, phonon dispersion from given force constants (9 atoms): 2 s on 4 vCPUs (AMD EPYC).", "Together these used 38 vCPU-hours and 4.4 min of an H100."]}}